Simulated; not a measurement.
{"formula": "Au7Zn3Ga", "space_group": "C2/m", "property": "optical response and colour of a metal", "method": {"name": "r²SCAN", "program": "dft", "known_error": "In our tests on 21 metals, its reflectance near 633 nm missed the measured one by 4 percentage points in the median, but by 19 to 28 in copper, TiN and AuAl₂, and in an earlier test by 38 in VN."}, "notes": ["The spectrum is that of independent particles, without local fields or spin–orbit coupling. The free electrons' damping isn't calculated, but taken as 0.1 eV. The transitions between bands are smeared by 0.1 eV, and their lifetimes, which would smooth peaks and dips, are left out.", "A reflectance is a flat surface's at normal incidence, and the colour is that of its mirror reflection in daylight. They and ε are means over polarisations. The film is free-standing and has that mean ε, and the sunlight is AM1.5G. The sphere is far smaller than the wavelength, and a value for a range is a mean over photon energy.", "r²SCAN puts the filled d bands of Au too high, so any transitions from them begin too low, in a true metal by some tenths of an eV.", "The lowest plasmon is taken as the first energy at which ε₁ rises through zero with an ε₂ under 2, or under 5 if that zero is sharp.", "The remaining notes are on the crystal's structure and ground state.", "The crystal's structure is within 0.1 Å of space group Immm."], "structure": {"cell": {"a": 9.432, "b": 9.703, "c": 4.919, "beta": 120.98}, "sites": [["Au", "2a", 0, 0, 0], ["Au", "4i", 0.3203, 0, 0.8234], ["Au", "8j", 0.1741, 0.2773, 0.6747], ["Zn", "2d", 0, 0.5, 0.5], ["Zn", "4g", 0, 0.2688, 0], ["Ga", "2c", 0, 0, 0.5]], "relaxed_in": "r²SCAN", "starting_structure": "a calculated one from the Alexandria database"}, "values": {"unscreened_plasma_energy_of_free_electrons_eV": 6.49, "least_unscreened_plasma_energy_over_polarisations_eV": 5.94, "polarisation_of_plasmon_and_onset": "in the direction in which the crystal conducts best", "lowest_plasmon_eV": null, "interband_onset_eV": null, "reflectance_percent": {"450 nm": 73, "550 nm": 78, "633 nm": 79, "650 nm": 79}, "permittivity_at_633_nm": {"ε1": -21, "ε2": 16}, "interband_ε2": {"0.5 eV": 95, "0.75 eV": 72, "1 eV": 46, "1.25 eV": 37, "1.5 eV": 28, "2 eV": 15, "3 eV": 5.6, "5 eV": 4.8}, "plasmonic_quality_−ε1/ε2_at_633_nm": 1.3, "colour_CIELAB": {"L*": 91, "a*": -1, "b*": 4, "C*": 4}, "sunlight_absorbed_by_an_opaque_piece_percent": 22, "daylight_through_a_10_nm_film_percent": 25, "width_of_hyperbolic_range_eV": 0.0, "absorption_of_a_small_sphere_in_water_um2_per_um3": {"400 to 700 nm": 17, "700 to 1350 nm": 2.5}, "mean_interband_ε2_from_800_to_2500_nm": 52}, "ground_state": {"method": "r²SCAN", "program": "dft", "energy_above_hull_meV_per_atom": 87, "magnetic_order": "none"}, "notes_on_the_results": {"notes": ["The free electrons' plasma energy is 6.49 eV (7.2 along c, 6.2 perpendicular to the bc plane and 5.9 along b). The plasmon is given for light polarised in the direction in which the crystal conducts best. That polarisation's ε₁ first rises through zero at 9.17 eV, but with an ε₂ of 2.4 that is too damped to count as a plasmon. With such a loss a zero counts only if its width is under a fifth of its energy, and this one's width is more than that energy. That polarisation has no plasmon up to 22 eV.", "For light polarised in the direction in which the crystal conducts best, the ε₂ of the transitions between bands is already over 1 at 0.3 eV, the lowest energy that is looked at, so no onset is given.", "At 633 nm, depending on the polarisation, the reflectance runs from 76 to 82%, a contrast of 6 points.", "The absorption of a small sphere of it in water has no strong, clear peak between 0.5 and 5 eV, but rises to 91 μm² per μm³ by 5 eV. The sphere's plasmon needs ε₁ near −3.5 and a small ε₂."]}, "run_times": {"this_property": ["r²SCAN single point with independent-particle optics (11 atoms, 360 k-points, 90-point k-mesh for the optics, 151 bands, k·p interpolation between the k-points): 64 s on 16 vCPUs (Intel Xeon)."]}}